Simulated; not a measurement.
{"formula": "SrCa(CO3)2", "space_group": "Pmc2_1", "property": "point defect", "of": {"defect": "interstitial Ca"}, "method": {"name": "r²SCAN supercell at one k-point, searched from several starting structures in PBEsol, corrected for its size, and set against HSE06's band edges", "program": "VASP 6.6.1, with our DFT code for the band edges and the permittivity, and pydefect 0.10.1 for the correction", "known_error": "This sort of defect wasn't checked systematically, but donors' levels deeper than 0.1 eV were 0.4 eV from measured ones on average, and anion vacancies' 0.6 eV; formation energies were 0.5 eV off for Schottky and Frenkel pairs, nearly all in halides, and a like calculation of neutral oxygen vacancies was 0.8 eV off."}, "notes": ["Charges from +2 to −4 were calculated, in a supercell of 80 atoms whose images lie 10.5 Å apart. There, at one mean-value k-point, away from Γ, VASP relaxed 15 defect structures with PBEsol, and then, with r²SCAN, the best at each charge that the defect held. A relaxation stops, often at its first step in the second functional, once it is predicted to gain under 4 meV more in the first or 8 meV in the second, and that gain is counted. One that runs out of steps may have up to 50 meV left. The size correction (after Kumagai and Oba) uses a static permittivity of 6.3 to 9.4 by axis.", "Only its likeliest places were calculated, so a lower one may have been missed. Only the nearest neighbours are listed, so longer bonds may be left out.", "The remaining notes are on the crystal's structure and ground state.", "The gap in r²SCAN is typically 20 to 30% too narrow, by our tests."], "caution": "Some of these results are doubtful; see the notes after them.", "structure": {"cell": {"a": 5.246, "b": 6.393, "c": 7.343}, "sites": [["Sr", "2a", 0, 0.1115, 0], ["Ca", "2b", 0.5, 0.4823, 0.2947], ["C", "2a", 0, 0.4139, 0.5835], ["C", "2b", 0.5, 0.0383, 0.3222], ["O", "2a", 0, 0.2436, 0.6702], ["O", "2b", 0.5, 0.1504, 0.881], ["O", "4c", 0.211, 0.4923, 0.041], ["O", "4c", 0.2884, 0.1372, 0.2967]], "relaxed_in": "r²SCAN", "starting_structure": "a calculated one from the Materials Project"}, "values": {"stable_charges": null, "transition_levels": null, "formation_energy_with_fermi_level_at_valence_band_top_eV": null, "formation_energy_with_fermi_level_in_mid_gap_eV": null}, "ground_state": {"method": "r²SCAN", "program": "our DFT code", "energy_above_hull_meV_per_atom": 3, "magnetic_order": "none"}, "notes_on_the_results": {"notes": ["The band edges are HSE06's, by our DFT code, 6.8 eV apart. Aligned by the mean electrostatic potential, HSE06's valence-band top lies 0.88 eV below r²SCAN's, and its conduction-band bottom 0.43 eV above r²SCAN's, whose gap is 5.48 eV with the supercell's settings. Unless it is said below, a deep level stays put while those edges move, so its depth changes by that edge's shift.", "The defect's levels aren't settled, since at a charge of −4 the whole cell rearranged. Started from the same rearrangement, the perfect supercell gains nothing that matters in PBEsol, so the rearrangement is the defect's own, and reaches too far for this cell.", "The study goes on without counting those runs of the defect, so none of the numbers below is settled. That leaves no calculated state at a charge of −4, though one there may be stable. It may lie far lower, so any formation energy below may be far too high, and any charge beyond those that were calculated is a guess. As the Fermi level rises through the gap, the defect's charge goes from +2 to +1, then 0, then −1, then −2, then −3. (+2/+1) lies 3.95 eV above the valence-band top and 2.83 eV below the conduction-band bottom. (+1/0) lies 4.48 eV above the valence-band top and 2.31 eV below the conduction-band bottom. (0/−1) lies 5.51 eV above the valence-band top and 1.27 eV below the conduction-band bottom. (−1/−2) lies 5.63 eV above the valence-band top and 1.15 eV below the conduction-band bottom. (−2/−3) lies 6.55 eV above the valence-band top and 0.23 eV below the conduction-band bottom.", "At a charge of +2, it has 8 O at 2.31 to 2.61 Å and 4 C at 2.35 to 2.81 Å. At a charge of +1, with one unpaired electron and 56% of the atoms' spin on one C, it has 8 O at 2.34 to 2.50 Å and 2 C at 2.38 to 2.54 Å. At a charge of 0, it has 8 O at 2.22 to 2.53 Å and 2 C at 2.47 to 2.61 Å. At a charge of −1, with one unpaired electron and 51% of the atoms' spin on one C, it has 8 O at 2.25 to 2.60 Å and 2 C at 2.49 to 2.54 Å. At a charge of −2, it has 8 O at 2.25 to 2.69 Å and 2 C at 2.52 to 2.58 Å.", "Formation energy, not settled: 3.40 eV with the Fermi level in mid-gap (−3.38 eV at the valence-band top and 2.39 eV at the conduction-band bottom), under the conditions of growth that favour the defect most, with a chemical potential, counted from the element at 0 K, of −3.57 eV for Ca, in equilibrium with elemental C, solid CaCO₃ from the Materials Project and solid CaO from the Materials Project. Under the conditions that favour it least, it costs 3.40 eV more. Where the energy is below zero, the defect would form until it had moved the Fermi level. These energies put the crystal 3 meV per atom above its competing phases of other formulas, which is within the functional's error, so it is taken as level with them, which narrows the chemical potentials' range or fixes them.", "At a charge of +1 the defect can capture a hole from the valence-band top, which frees 3.95 eV. Its luminescence isn't settled, since its levels aren't, so these numbers are only for information. The atoms then move, by 2.9 amu^½ Å in mass-weighted distance, and give 2.29 eV to phonons, so the emission peaks at 1.66 eV. Of that relaxation, 0.45 eV is the correction for the cell's size, mostly for the ions' polarisation beyond it. The motion and its forces are only those within the cell. By the forces that set off that motion, the phonons' mean energy is 96 meV, and so the Huang–Rhys factor is 24. That makes the band 1.10 eV wide at half its height in the cold, and 1.13 eV at 300 K. The two states' parabolas cross 0.30 eV up, which is the classical barrier to capture without light. Any error in HSE06's gap passes into these energies.", "That near the conduction-band bottom, and at so high a charge, (−2/−3) may not lie in the gap at all, given the error of the correction for the cell's size. At a charge of −1 or −2 or −3 the defect has more electrons than its kind usually holds. The extra electrons may be trapped on the host's atoms beside it, and no run shows whether they would be lower if trapped far away.", "These further numbers aren't settled. A state at a charge of −4 isn't counted, since the whole cell rearranged. If it is counted, then by r²SCAN's own states, at +2, +1, 0, −1, −2, −3 and −4, (−3/−4) lies 0.22 eV below the conduction-band bottom."]}, "run_times": {"this_property": ["Our DFT code, r²SCAN single point (20 atoms, 54 k-points): 20 s on 4 vCPUs (AMD EPYC).", "Our DFT code, HSE06 single point with band energies (20 atoms, 24 k-points, bands at 2 k-points): 55 s on 16 vCPUs (AMD EPYC).", "Our DFT code, r²SCAN single point with band energies (20 atoms, 72 k-points, bands at 4 k-points): 20 s on 4 vCPUs (AMD EPYC).", "Our DFT code, r²SCAN DFPT Γ-point phonons, permittivity and Born charges with their ground state (20 atoms, 54 k-points, further k-points of its own for the field's response): 51 s on 16 vCPUs (AMD EPYC).", "pydefect, finite-size charge corrections, 21 runs: 2 to 3 s each on 4 vCPUs (AMD EPYC), summing to 47 s.", "Its runs, timed or not, include those on the perfect crystal, and any on an element, but not those behind its hull of competing phases."]}}